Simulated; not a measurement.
{"material": "amorphous SiO₂/largely crystalline HfO₂ with an oxide layer of 75% Gd and 25% Mg", "family": "dipole layers between amorphous silica and largely crystalline hafnia", "design": {"dopant": "Gd", "codopant": "Mg", "share": 25}, "added_cations_1e14_per_cm2": {"Gd": 5.44, "Mg": 1.81}, "method": "Learned potentials made this structure. NEP89 quenched the two films, and PET-MAD relaxed them, and then, with every mass set to 25 u, melted the middle of the stack at 5000 K, held it at 3200 K for 4.5 ps, cooled it to 1400 K in 9 ps and then to 100 K, and relaxed it. r²SCAN in VASP at 420 eV (PAW, Γ point, dipole correction) then relaxed it for up to 12 steps, towards 0.12 eV/Å. Atoms tagged 0 stayed where the potentials put them, and those tagged 2 moved as one body. A threshold shift is the vacuum step of a blank, which is the same stack with a layer of HfO₂, less this stack's. The learned potential is poor for open 4f shells, so it melted Y in place of Gd, and only the DFT relaxation tells the two apart. There Gd is trivalent, with its 4f electrons held in the core, so their levels are left out of the gap. Our DFT code has no PAW file of Eu, Gd or Yb with 4f in the core, so VASP calculated these cells. The undoped ones are our DFT code's.", "check_against_measurements": "This method missed its check: for six elements, differences between mean shifts were 0.32 V off, where 0.25 was allowed and predicting no change gives 0.44. That supports a large change's direction, and not its size. The other quantities are unchecked. Measured with Gd alone, in other stacks: about −0.35 V from a cap of unknown dose, though +0.11 V without the gate's silicon overlayer (Caraveo-Frescas et al., Applied Physics Letters, 2012).", "limits": "There is no silicon channel, gate metal or fixed charge, and the layer was put at the interface by hand. The potentials have no explicit long-range electrostatics. PET-MAD's energies favour large dipoles more than r²SCAN's do, so it probably exaggerates differences between layers. The slab's free faces can set its gap. The melt's height is fixed by an assumed volume for each oxide, which the added thickness mostly repeats.", "note": "This is one small glass. Its step scatters from glass to glass by 0.6 to 1.2 V, depending on the layer, so only the mean of many is a prediction. A state's shares are of its weight inside VASP's PAW spheres, and another division would give other shares.", "zero_of_the_shifts": "The blank only adds HfO₂ to HfO₂, which should shift nothing, yet its vacuum step lies 0.26 ± 0.05 V from that of the stack with no layer, for an unknown cause. So the zero of these shifts is unsure by about that much, and those from the blank were mostly more negative than the measured ones.", "threshold_shift_of_all_cells_V": {"mean": -0.456, "standard_error": 0.075, "cells": 126, "mean_from_the_stack_with_no_layer": -0.186}, "r2SCAN": {"vacuum_step_hafnia_less_silica_eV": -0.467, "slab_gap_eV": 4.037, "highest_filled_state_shares": {"O": 0.94, "Si": 0.0, "Hf": 0.06, "Gd": 0.0, "Mg": 0.0}, "lowest_empty_state_shares": {"O": 0.13, "Si": 0.0, "Hf": 0.55, "Gd": 0.32, "Mg": 0.0}, "threshold_shift_V": -0.33, "largest_force_left_eV_per_angstrom": 0.375, "dopants": {"Gd": {"effective_coordination_number": 5.37, "oxygen_bond_angstrom": 2.296, "share_of_its_oxygens_on_Si": 0.5, "share_of_its_oxygens_on_Hf": 0.58}, "Mg": {"effective_coordination_number": 4.17, "oxygen_bond_angstrom": 1.983, "share_of_its_oxygens_on_Si": 0.78, "share_of_its_oxygens_on_Hf": 0.67}}, "Si_O_Si_bridges": 39, "oxygens_on_one_Si": 18, "O_O_bonds": 0}, "structure_from_the_learned_potentials": {"cell_angstrom": [10.5, 10.5, 29.0], "elements": "O Si O O Si O O O Si O O O Si Si O O Si O O Si Si Si O O O O O O O Si Si O O Si O Si Si O Si O O O O O O O Si O O Si O Si O Si O Si O O O Si O O O Si O O Si Si O O O O O O Hf O O Hf O Hf O Hf O O Hf O O O O O O Hf O O Hf Hf O O Hf O Hf O O O O O O Hf Hf Hf O Hf O Hf Hf O Hf O O O O Hf O O O Hf Hf O O Hf O O O Hf O O Hf O O O Hf O O O O O O O O Gd Gd O Mg O Mg Gd O O O O Gd Gd Gd", "tags": "1110100111100111100000000110110111001101000010001111101001101001000010112221222212112121221121211111221121111122211211221122122112221211122212211111111111111111111", "positions_angstrom": [[2.089, 9.754, 10.841], [0.412, 10.223, 11.018], [5.987, 6.203, 9.19], [5.727, 4.44, 7.371], [2.741, 8.18, 10.999], [9.86, 3.636, 5.971], [4.069, 10.345, 7.71], [7.753, 7.888, 10.616], [3.67, 9.145, 16.922], [6.83, 3.789, 9.667], [6.734, 7.478, 13.1], [3.89, 1.062, 5.367], [5.192, 7.603, 6.155], [6.591, 2.579, 12.837], [0.793, 4.956, 10.1], [3.245, 5.699, 9.106], [1.66, 6.048, 9.281], [2.062, 2.992, 5.72], [9.553, 6.292, 6.129], [6.739, 4.906, 8.529], [4.602, 10.347, 6.165], [10.162, 10.208, 6.597], [0.714, 2.523, 7.908], [4.682, 3.587, 5.283], [3.867, 2.398, 7.626], [9.38, 7.738, 12.755], [2.748, 1.304, 12.71], [0.279, 1.008, 5.8], [8.729, 2.006, 9.233], [8.563, 8.67, 9.449], [3.622, 2.554, 6.006], [1.568, 7.386, 10.221], [7.793, 3.281, 13.714], [8.023, 7.217, 12.097], [6.201, 0.14, 6.332], [4.479, 6.776, 8.999], [1.399, 4.931, 14.425], [0.538, 1.206, 10.338], [4.22, 1.172, 8.652], [3.485, 1.18, 10.072], [7.399, 4.626, 5.395], [4.439, 8.884, 5.457], [8.222, 4.952, 7.842], [5.248, 6.187, 5.361], [5.872, 1.419, 9.074], [1.017, 6.368, 7.837], [5.783, 4.693, 5.779], [9.318, 7.638, 8.465], [0.938, 5.497, 12.893], [1.142, 4.359, 11.583], [4.408, 9.875, 11.996], [3.333, 0.438, 11.511], [0.298, 10.186, 12.611], [8.778, 4.847, 6.296], [5.703, 3.955, 12.558], [7.301, 9.563, 6.835], [8.658, 9.953, 6.056], [2.654, 3.973, 11.656], [2.694, 7.899, 12.583], [10.303, 7.266, 7.221], [7.129, 1.914, 11.419], [10.142, 0.188, 8.151], [4.367, 7.405, 7.526], [7.148, 2.204, 9.808], [7.586, 9.566, 8.438], [0.325, 8.695, 6.567], [10.347, 1.604, 8.919], [0.586, 2.57, 6.292], [10.496, 3.328, 12.06], [6.732, 8.081, 6.432], [9.742, 9.419, 10.304], [4.129, 7.855, 10.202], [8.832, 9.478, 21.702], [5.332, 6.756, 21.902], [1.833, 8.23, 23.287], [4.522, 6.114, 13.847], [3.574, 1.834, 23.711], [0.079, 0.393, 22.181], [5.326, 4.226, 21.705], [0.079, 5.642, 22.188], [5.543, 4.158, 15.323], [5.335, 8.229, 23.292], [3.548, 5.38, 20.081], [9.701, 1.256, 15.206], [7.08, 0.392, 22.188], [9.414, 3.307, 18.824], [7.078, 1.831, 23.716], [5.73, 2.729, 19.081], [0.082, 9.525, 23.654], [1.83, 6.755, 21.9], [4.792, 4.768, 17.673], [6.061, 3.183, 17.0], [1.829, 1.506, 21.895], [1.779, 0.817, 15.166], [8.826, 2.978, 23.292], [9.417, 8.814, 19.492], [3.681, 0.491, 19.944], [2.187, 2.651, 19.2], [5.318, 4.557, 19.632], [2.044, 5.342, 17.694], [1.827, 2.978, 23.289], [7.086, 9.525, 23.665], [8.338, 5.471, 14.955], [2.385, 10.057, 17.524], [3.582, 7.086, 23.711], [4.073, 9.532, 15.346], [0.317, 1.395, 17.794], [1.778, 0.76, 19.176], [0.304, 0.087, 16.294], [1.832, 4.527, 19.485], [0.079, 1.831, 23.712], [3.58, 5.642, 22.186], [8.831, 6.756, 21.9], [1.02, 7.0, 17.192], [8.837, 5.188, 19.222], [8.829, 1.509, 21.899], [6.599, 5.359, 13.85], [0.585, 8.129, 18.801], [3.584, 9.528, 23.663], [0.084, 7.083, 23.716], [10.449, 0.306, 20.047], [8.848, 1.356, 18.779], [5.338, 9.476, 21.706], [5.33, 1.505, 21.902], [7.008, 5.429, 20.091], [8.833, 8.229, 23.289], [7.08, 5.641, 22.19], [7.76, 2.033, 17.185], [0.147, 5.519, 20.054], [3.58, 0.392, 22.185], [7.07, 4.274, 23.666], [1.836, 9.477, 21.702], [9.069, 9.956, 17.921], [5.326, 2.98, 23.291], [7.197, 0.493, 19.772], [8.367, 7.286, 18.835], [5.335, 0.626, 18.869], [8.821, 4.228, 21.708], [7.084, 7.082, 23.717], [1.827, 4.227, 21.705], [4.186, 5.735, 15.978], [0.072, 4.274, 23.662], [3.575, 4.277, 23.663], [4.873, 1.537, 16.955], [5.864, 6.804, 15.844], [4.951, 9.422, 17.879], [7.998, 5.588, 12.188], [1.372, 6.348, 15.18], [3.189, 7.567, 16.81], [3.938, 1.202, 14.864], [4.769, 8.322, 13.544], [5.693, 1.557, 13.694], [9.282, 4.473, 13.182], [0.239, 8.559, 15.842], [3.901, 4.445, 12.941], [0.674, 7.988, 13.697], [0.247, 3.84, 14.738], [7.527, 4.714, 17.519], [2.857, 4.268, 14.675], [9.881, 5.756, 17.314], [7.877, 6.775, 16.646], [9.246, 3.578, 16.349], [0.577, 1.706, 13.552]]}, "structure_after_r2SCAN": {"cell_angstrom": [10.5, 10.5, 29.0], "elements": "O Si O O Si O O O Si O O O Si Si O O Si O O Si Si Si O O O O O O O Si Si O O Si O Si Si O Si O O O O O O O Si O O Si O Si O Si O Si O O O Si O O O Si O O Si Si O O O O O O Hf O O Hf O Hf O Hf O O Hf O O O O O O Hf O O Hf Hf O O Hf O Hf O O O O O O Hf Hf Hf O Hf O Hf Hf O Hf O O O O Hf O O O Hf Hf O O Hf O O O Hf O O Hf O O O Hf O O O O O O O O Gd Gd O Mg O Mg Gd O O O O Gd Gd Gd", "tags": "1110100111100111100000000110110111001101000010001111101001101001000010112221222212112121221121211111221121111122211211221122122112221211122212211111111111111111111", "positions_angstrom": [[1.99, 9.826, 10.717], [0.345, 10.196, 10.958], [5.991, 6.193, 9.174], [5.727, 4.44, 7.371], [2.915, 8.358, 11.01], [9.86, 3.636, 5.971], [4.069, 10.345, 7.71], [7.647, 7.882, 10.565], [3.573, 9.26, 16.792], [6.821, 3.762, 9.638], [6.595, 7.49, 13.056], [3.89, 1.062, 5.367], [5.192, 7.603, 6.155], [6.426, 2.484, 12.728], [0.746, 5.09, 10.031], [3.255, 5.689, 9.114], [1.696, 6.156, 9.285], [2.062, 2.992, 5.72], [9.553, 6.292, 6.129], [6.739, 4.906, 8.529], [4.602, 10.347, 6.165], [10.162, 10.208, 6.597], [0.714, 2.523, 7.908], [4.682, 3.587, 5.283], [3.867, 2.398, 7.626], [9.243, 7.533, 12.669], [2.681, 1.243, 12.658], [0.279, 1.008, 5.8], [8.715, 1.994, 9.176], [8.509, 8.638, 9.433], [3.622, 2.554, 6.006], [1.722, 7.506, 10.186], [7.547, 3.27, 13.646], [7.831, 7.161, 12.026], [6.201, 0.14, 6.332], [4.479, 6.776, 8.999], [1.299, 4.941, 14.24], [0.452, 1.232, 10.382], [4.22, 1.172, 8.652], [3.452, 1.254, 10.041], [7.399, 4.626, 5.395], [4.439, 8.884, 5.457], [8.222, 4.952, 7.842], [5.248, 6.187, 5.361], [5.859, 1.395, 9.044], [1.017, 6.368, 7.837], [5.783, 4.693, 5.779], [9.318, 7.638, 8.465], [0.943, 5.539, 12.718], [0.916, 4.369, 11.464], [4.108, 9.67, 11.746], [3.196, 0.449, 11.408], [0.232, 10.129, 12.546], [8.778, 4.847, 6.296], [5.474, 3.815, 12.416], [7.301, 9.563, 6.835], [8.658, 9.953, 6.056], [2.312, 3.649, 11.637], [2.637, 7.914, 12.554], [10.303, 7.266, 7.221], [7.106, 1.856, 11.358], [10.142, 0.188, 8.151], [4.367, 7.405, 7.526], [7.146, 2.181, 9.761], [7.586, 9.566, 8.438], [0.325, 8.695, 6.567], [10.347, 1.604, 8.919], [0.586, 2.57, 6.292], [10.146, 3.468, 11.856], [6.732, 8.081, 6.432], [9.662, 9.41, 10.279], [4.234, 7.835, 10.185], [8.835, 9.62, 21.382], [5.336, 6.898, 21.581], [1.837, 8.372, 22.967], [4.318, 6.017, 13.646], [3.578, 1.976, 23.391], [0.083, 0.535, 21.861], [5.329, 4.368, 21.384], [0.083, 5.784, 21.868], [5.296, 4.075, 15.154], [5.338, 8.371, 22.971], [3.582, 5.519, 19.788], [9.536, 1.226, 14.906], [7.084, 0.534, 21.868], [9.297, 3.437, 18.583], [7.082, 1.973, 23.396], [5.74, 2.832, 18.898], [0.086, 9.667, 23.334], [1.834, 6.897, 21.579], [4.659, 4.774, 17.455], [5.985, 3.222, 16.826], [1.832, 1.648, 21.575], [1.618, 0.975, 15.026], [8.83, 3.12, 22.972], [9.33, 8.949, 19.22], [3.597, 0.677, 19.689], [2.129, 2.825, 18.836], [5.355, 4.693, 19.351], [2.077, 5.472, 17.382], [1.83, 3.119, 22.968], [7.089, 9.667, 23.344], [8.103, 5.461, 14.775], [2.294, 10.187, 17.353], [3.585, 7.227, 23.391], [3.988, 9.716, 15.256], [0.2, 1.557, 17.506], [1.72, 0.936, 18.89], [0.137, 0.173, 16.069], [1.871, 4.685, 19.205], [0.082, 1.972, 23.392], [3.584, 5.784, 21.866], [8.835, 6.898, 21.58], [0.922, 7.123, 16.967], [8.829, 5.336, 18.954], [8.833, 1.65, 21.579], [6.325, 5.271, 13.706], [0.489, 8.224, 18.566], [3.588, 9.67, 23.342], [0.087, 7.225, 23.395], [10.413, 0.45, 19.751], [8.808, 1.485, 18.563], [5.341, 9.618, 21.386], [5.334, 1.646, 21.582], [7.012, 5.613, 19.816], [8.837, 8.371, 22.969], [7.083, 5.783, 21.869], [7.682, 2.102, 16.974], [0.159, 5.628, 19.736], [3.583, 0.534, 21.865], [7.073, 4.416, 23.345], [1.84, 9.619, 21.381], [9.027, 10.097, 17.645], [5.33, 3.122, 22.97], [7.198, 0.566, 19.551], [8.306, 7.433, 18.528], [5.296, 0.71, 18.713], [8.824, 4.37, 21.387], [7.088, 7.224, 23.396], [1.83, 4.368, 21.385], [3.872, 5.677, 15.851], [0.076, 4.416, 23.342], [3.579, 4.419, 23.342], [4.815, 1.588, 16.867], [5.564, 6.8, 15.624], [4.85, 9.5, 17.771], [7.667, 5.537, 12.033], [1.414, 6.35, 15.011], [3.052, 7.702, 16.615], [3.78, 1.421, 14.797], [4.636, 8.266, 13.634], [5.548, 1.382, 13.497], [8.99, 4.492, 13.045], [0.198, 8.608, 15.649], [3.679, 4.379, 12.701], [0.598, 7.981, 13.502], [0.069, 3.93, 14.492], [7.369, 4.82, 17.348], [2.702, 4.168, 14.528], [9.795, 5.844, 17.055], [7.636, 6.868, 16.388], [9.136, 3.66, 16.161], [0.448, 1.775, 13.311]]}, "run_times": ["melt and quench of 2 cells with the learned potential PET-MAD, 64 runs (163 atoms): 2,871 to 4,697 s each on 4 vCPUs (AMD EPYC).", "r²SCAN relaxation in VASP, 126 runs (163 atoms): 988 to 4,144 s each on 16 vCPUs (AMD EPYC, Intel Xeon).", "HSE06 single point in VASP, 4 runs (163 atoms): 1,244 to 1,640 s each on 16 vCPUs (AMD EPYC, Intel Xeon)."]}